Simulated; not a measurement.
{"formula": "YCo3B2", "space_group": "P6/mmm", "property": "Bader charges", "method": {"name": "r²SCAN, with Bader's analysis of the density", "program": "our DFT code", "known_error": "In our tests on over 100 crystals, our DFT code's and VASP's mean charges of an element differed by 0.01 e in the median, and by about 0.3 e at most, in perchlorates, where our DFT code's match a calculation with all the electrons."}, "notes": ["A Bader charge is not an oxidation state: in a salt it's usually smaller, and in an alloy it also counts how the atoms share the space.", "Our own script averages the atoms' charges, and gives any maximum of the density on a bond between two like atoms of a non-metal or metalloid to those atoms.", "Electrons between the atoms, as in an electride, count as an atom's unless the density has a maximum there.", "The remaining notes are on the crystal's structure and ground state.", "r²SCAN puts the magnetic metals Cr, Fe and Co too low in energy beside many of their compounds, so one that has been made can seem unstable, most of all where that element is among its competing phases.", "r²SCAN can give a metal moments that are too large, or that the real one lacks, and can choose the wrong order."], "structure": {"cell": {"a": 5.032, "c": 2.942}, "sites": [["Y", "1a", 0, 0, 0], ["Co", "3g", 0.5, 0, 0.5], ["B", "2c", "1/3", "2/3", 0]], "relaxed_in": "r²SCAN", "starting_structure": "a measured one from the Crystallography Open Database"}, "values": {"mean_charges_e": {"Y": 1.62, "Co": -0.21, "B": -0.5}, "mean_basin_volumes_Å3": {"Y": 13.0, "Co": 11.4, "B": 8.6}}, "ground_state": {"method": "r²SCAN", "program": "our DFT code", "energy_above_hull_meV_per_atom": 34, "magnetic_order": "antiferromagnetic"}, "run_times": {"this_property": ["Our DFT code, r²SCAN single point with Bader charges (12 atoms, 850 k-points, spin-polarised): 47 s on 16 vCPUs (AMD EPYC)."]}}